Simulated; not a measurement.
{"formula": "Li4MgRh2Ge", "space_group": "P-4m2", "property": "band gap", "method": {"name": "HSE06, without phonons or spin–orbit coupling", "program": "dft", "known_error": "In our tests HSE06 closed several narrow gaps, of up to 0.3 eV, and an optical one of 0.75 eV. A zero can also be false where the real crystal has a lower symmetry."}, "structure": {"cell": {"a": 4.242, "c": 6.188}, "sites": [["Li", "1a", 0, 0, 0], ["Li", "1c", 0.5, 0.5, 0.5], ["Li", "2g", 0, 0.5, 0.2683], ["Mg", "1b", 0.5, 0.5, 0], ["Rh", "2g", 0, 0.5, 0.7208], ["Ge", "1d", 0, 0, 0.5]], "relaxed_in": "r²SCAN", "starting_structure": "a calculated one from the Open Quantum Materials Database"}, "values": {"band_gap_eV": 0.0}, "ground_state": {"method": "r²SCAN", "program": "dft", "energy_above_hull_meV_per_atom": 45, "band_gap_eV": 0.0, "magnetic_order": "none"}, "run_times": {"this_property": ["HSE06 single point with band energies (8 atoms, 245 k-points, bands at 7 k-points): 25 s on 16 vCPUs (Intel Xeon)."]}}